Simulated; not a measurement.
{"formula": "Mg2(SeO3)F2", "space_group": "Pnma", "property": "point defect", "of": {"defect": "Sc on Mg's site"}, "method": {"name": "HSE06 supercell at one k-point, with the atoms held where r²SCAN left them after a search in PBEsol, and corrected for its size", "program": "VASP 6.6.1, with our DFT code for the band gap and the permittivities, and pydefect 0.10.1 for the correction"}, "notes": ["Charges from +1 to −1 were calculated, in a supercell of 128 atoms whose images lie 12.4 Å apart. There, at one mean-value k-point, away from Γ, VASP relaxed eleven defect structures with PBEsol, and then, with r²SCAN, the best at each charge that the defect held. A relaxation stops, often at its first step in the second functional, once it is predicted to gain under 4 meV more in the first or 8 meV in the second, and that gain is counted. One that runs out of steps may have up to 50 meV left. The size correction (after Kumagai and Oba) uses a static permittivity of 5.6 to 7.3 by axis.", "Where Sc has a partly filled d or f shell, its levels are less sure, since its structures and spins come from semilocal functionals, and a hybrid too can misplace such a shell.", "Only the nearest neighbours are listed, so longer bonds may be left out.", "The remaining notes are on the crystal's structure and ground state.", "The gap in r²SCAN is typically 20 to 30% too narrow, by our tests."], "caution": "Some of these results are doubtful; see the notes after them.", "structure": {"cell": {"a": 7.156, "b": 10.107, "c": 5.193}, "sites": [["Mg", "8d", 0.0938, 0.0629, 0.2469], ["Se", "4c", 0.3193, 0.25, 0.8477], ["O", "4c", 0.163, 0.25, 0.1027], ["O", "8d", 0.0407, 0.621, 0.4273], ["F", "8d", 0.159, 0.5417, 0.9251]], "relaxed_in": "r²SCAN", "starting_structure": "a guess, made by putting other elements into another crystal's structure, and relaxing or resizing it with learned potentials"}, "values": {"host_band_gap_eV": 6.81, "stable_charges": [1, -1], "transition_levels": [{"charges": "+1/-1", "above_valence_band_eV": 4.41, "below_conduction_band_eV": 2.4}]}, "ground_state": {"method": "r²SCAN", "program": "our DFT code", "energy_above_hull_meV_per_atom": 0, "magnetic_order": "none"}, "notes_on_the_results": {"notes": ["VASP then ran HSE06 on three of the defect's structures and on the perfect cell, with the atoms held. Those are the states that were stable in r²SCAN or might become so, with any other spin that lay lowest in PBEsol but that neither of the two could hold, and the hybrid hasn't tested any other charge. The valence-band top is the perfect cell's highest level, moved by r²SCAN's step from its k-point to the true top, and the gap of 6.8 eV is HSE06's by our DFT code.", "As the Fermi level rises through the gap, the defect's charge goes from +1 to −1. (+1/−1) lies 4.41 eV above the valence-band top and 2.40 eV below the conduction-band bottom. It takes more than one electron at once (negative U), and there the charge 0 lies 0.10 eV higher.", "Counting from the valence-band top, the study from r²SCAN's energies, in the same gap, has (+1/−1) at 4.30 eV.", "At a charge of +1, it has 3 O at 2.04 to 2.14 Å and 3 F at 2.04 to 2.08 Å, where Mg had 3 F at 2.02 Å and 3 O at 2.03 to 2.12 Å. At a charge of −1, it has 2 O at 1.82 to 2.23 Å and 3 F at 2.15 to 2.20 Å, where Mg had 3 F at 2.02 Å and 3 O at 2.03 to 2.12 Å (of which 1 O is now 2.46 Å away), and lies 0.4 Å off the site, and one Se atom has moved 0.7 Å away from the defect's site.", "At a charge of −1, HSE06 leaves a force of 0.7 eV/Å, net of any in the perfect cell, on an atom, so that state might gain up to some tenths of an eV by relaxing.", "HSE06 often makes so wide a gap too narrow, by a few tenths of an eV or, in the widest, by over 2 eV, so levels may lie further from one edge or both than is given, and one just inside the true gap may be missed."], "on_the_method": {"known_error": "Twenty donors' levels were 0.13 eV from measured ones on average, but the eight deeper than 0.1 eV were 0.3 off and the worst 1.2."}}, "run_times": {"this_property": ["Our DFT code, r²SCAN single point (32 atoms, 36 k-points): 8 s on 4 vCPUs (AMD EPYC).", "Our DFT code, HSE06 single point with band energies (32 atoms, 18 k-points, bands at 4 k-points): 2.4 min on 16 vCPUs (Intel Xeon).", "Our DFT code, r²SCAN single point with band energies (32 atoms, 64 k-points, bands at 4 k-points): 14 s on 16 vCPUs (Intel Xeon).", "Our DFT code, r²SCAN DFPT Γ-point phonons, permittivity and Born charges with their ground state (32 atoms, 36 k-points, further k-points of its own for the field's response): 78 s on 16 vCPUs (AMD EPYC).", "pydefect, finite-size charge corrections, 12 runs: 2 to 5 s each on 4 vCPUs (AMD EPYC), summing to 37 s.", "Its runs, timed or not, include those on the perfect crystal, and the semilocal search for the defect's structures."]}}